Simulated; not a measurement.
{"formula": "BaIn2PaCl8", "space_group": "Pmmm", "property": "a calculation that gave no result", "of": {"calculation": "an absorption spectrum", "settings": {"gap": "HSE06", "wavelength": 589, "thickness": 500}}, "method": {"name": "an absorption spectrum, for the crystal as relaxed in r²SCAN+rVV10", "program": "dft"}, "notes": ["The remaining notes are on the crystal's structure and ground state.", "Few compounds of Pa have been made, so a missing competing phase is likelier than usual.", "A partly filled 5f shell has several states in r²SCAN, and a calculation can end in one that is up to 0.1 eV per atom above the lowest, with another gap and another ranking of the magnetic orders.", "With moments on an open 5f shell, the gap in r²SCAN+rVV10 was typically one to two thirds of HSE06's in our tests, both without spin–orbit coupling, which may narrow them.", "With spin–orbit coupling a gap in r²SCAN+rVV10 is usually too narrow, so it needn't be nearer the real one than the gap without.", "r²SCAN+rVV10 can choose the wrong magnetic order, or give one to a crystal that really has none."], "caution": "The crystal's structure or ground state is in some doubt; see the notes after the results.", "structure": {"cell": {"a": 4.923, "b": 7.475, "c": 9.802}, "sites": [["Ba", "1a", 0, 0, 0], ["In", "2t", 0.5, 0.5, 0.2458], ["Pa", "1c", 0, 0, 0.5], ["Cl", "2o", 0.5, 0.2518, 0], ["Cl", "2p", 0.5, 0.204, 0.5], ["Cl", "4u", 0, 0.2235, 0.2799]], "relaxed_in": "r²SCAN+rVV10", "starting_structure": "a calculated one from the Alexandria database"}, "ground_state": {"method": "r²SCAN+rVV10", "program": "dft", "energy_above_hull_meV_per_atom": 49, "magnetic_order": "antiferromagnetic"}, "notes_on_the_results": {"notes": ["The electrons settled in another state when the spectrum was calculated.", "The remaining notes are on the crystal's structure and ground state.", "The crystal's relaxation began in space group P2/m with 12 atoms in the primitive cell, and ended within 0.03 Å of the higher symmetry of space group Pmmm.", "The crystal's strongest bonds, judged by their lengths, formed layers before its relaxation, and now form a three-dimensional network.", "The ground state's moments on protactinium are the spins alone, without the orbital moments that spin–orbit coupling brings. The real moments on protactinium, and their order, may be quite different, or they may vanish."]}, "run_times": {"this_calculation": ["r²SCAN+rVV10 single point with independent-particle optics (24 atoms, 72 k-points, 1 k-point for the optics, 72 empty bands, spin-polarised): 8.8 min on 16 vCPUs (AMD EPYC)."]}}